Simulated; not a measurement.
{"formula": "Sc4Rh2Au", "space_group": "R-3m", "property": "plasma frequency and Fermi velocity", "method": {"name": "r²SCAN", "program": "The DFT code and BoltzTraP2 26.3.1", "known_error": "In our tests on 28 metals, its plasma frequencies missed the measured ones by 13% in the median and were mostly too high, most of all in the magnets Fe and FeSn, at 1.7 and 2.6 times the measured."}, "notes": ["BoltzTraP2 interpolated the bands from 168 irreducible k-points. The sums over the Fermi surface are at 300 K, without spin–orbit coupling. The plasma frequency is Drude's, unscreened. All electrons are taken to have one mean free path λ, which isn't calculated. Correlations that make electrons heavier are left out."], "structure": {"cell": {"a": 4.583, "c": 22.228}, "sites": [["Sc", "6c", 0, 0, 0.1296], ["Sc", "6c", 0, 0, 0.3814], ["Rh", "6c", 0, 0, 0.2523], ["Au", "3a", 0, 0, 0]], "relaxed_in": "r²SCAN", "starting_structure": "a calculated one from the Alexandria database"}, "values": {"plasma_frequency_eV": 3.69, "rms_fermi_velocity_1e5_m_per_s": 4.83, "resistivity_times_mean_free_path_1e-16_ohm_m2": 18.0, "lowest_plasma_frequency_eV": 3.49, "highest_plasma_frequency_eV": 3.79, "resistivity_times_mean_free_path_along_best_axis_1e-16_ohm_m2": 17.3, "resistivity_times_mean_free_path_along_worst_axis_1e-16_ohm_m2": 19.8}, "ground_state": {"method": "r²SCAN", "program": "dft", "energy_above_hull_meV_per_atom": 99, "magnetic_order": "none"}, "notes_on_the_results": {"notes": ["The plasma frequency is 3.79 eV in the ab plane and 3.49 along c, with a root mean square of 3.69. On their own k-mesh, these sums have 0.43 states per eV and atom at the Fermi level.", "The resistivity times λ is 17.3 × 10⁻¹⁶ Ω m² in the ab plane and 19.8 along c, with a harmonic mean of 18.0."]}, "run_times": {"this_property": ["r²SCAN single point with band energies, 2 runs (7 atoms, 392 k-points): 22 s (bands at 168 k-points) and 26 s (bands at 58 k-points) on 4 vCPUs (Intel Xeon).", "r²SCAN single point with band energies (7 atoms, 392 k-points, bands at 320 k-points): 11 s on 16 vCPUs (AMD EPYC).", "BoltzTraP2, band interpolation and Boltzmann transport, 2 runs (7 atoms, 4 bands): 3 s (58 irreducible k-points) and 4 s (168 irreducible k-points) on 4 vCPUs (Intel Xeon).", "Together these used 6.6 vCPU-minutes."]}}